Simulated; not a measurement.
{"formula": "Pb3Bi(PO4)3", "space_group": "Cc", "property": "an insulator's optical gap, which is its quasiparticle gap less the exciton's binding", "method": {"name": "G₀W₀ with the Bethe–Salpeter equation, starting from the crystal as relaxed in r²SCAN", "program": "dft", "as_run": ["Optical gap by G₀W₀ and the Bethe–Salpeter equation, in the DFT code, from r²SCAN's states on its structure from r²SCAN. Spin–orbit coupling, phonons and the ions' screening are left out."], "by_quantity": ["optical gap: G₀W₀ and the Bethe–Salpeter equation, for the lowest exciton, which may be dark or indirect"], "in_general": "The lowest singlet exciton's binding energy is taken off G₀W₀'s gap from r²SCAN, which copper can make 1 eV too low. Spin–orbit coupling, phonons and the ions' screening are left out. The result missed 45 measured optical gaps above 3 eV by 0.4 eV on average, against HSE06's 0.8. It was 0.3 eV too high in d⁰ and f⁰ oxides under 5 eV, probably partly because our basis is incomplete, and averaged 0.3 too low above 5 eV. The DFT code calculates the quasiparticle levels and solves the equation. Our own scripts extrapolate both in k-points and basis, subtract the binding from the gap, and use the Wannier–Mott formula for an exciton that is too wide.", "caveats": ["No parameter was fitted to measurement, but r²SCAN is G₀W₀'s usual start here because it came nearest to measured gaps in tests, which may have included this crystal.", "The real crystal is cubic, with Pb and Bi mixed on one site. This is an ordered model of it."]}, "notes": ["Optical gap by G₀W₀ and the Bethe–Salpeter equation, in the DFT code, from r²SCAN's states on its structure from r²SCAN. Spin–orbit coupling, phonons and the ions' screening are left out."], "values": {"optical_gap_by_G₀W₀_and_the_Bethe–Salpeter_equation_in_eV": 5.38, "energy_of_the_lowest_direct_exciton_by_G₀W₀_and_the_Bethe–Salpeter_equation_in_eV": 5.43, "excess_of_the_least_direct_gap_over_the_band_gap_by_G₀W₀_before_the_exciton_in_eV": 0.05, "binding_energy_of_the_exciton_that_the_optical_gap_counts_in_eV": 0.64, "band_gap_by_G₀W₀_before_the_exciton_in_eV": 6.02, "is_found_to_have_a_dark_or_weak_lowest_exciton_with_no_bright_line_within_0.4_eV_(counted_as_no_if_its_brightness_isn't_calculated)": false}, "structure": {"cell": {"a": 10.427, "b": 14.722, "c": 9.016, "beta": 125.27}, "sites": [["Pb", "4a", 0, 0.0046, 0], ["Pb", "4a", 0.0809, 0.4289, 0.8598], ["Pb", "4a", 0.108, 0.2524, 0.2051], ["Bi", "4a", 0.3319, 0.168, 0.8545], ["P", "4a", 0.2502, 0.3702, 0.6072], ["P", "4a", 0.3135, 0.0618, 0.4823], ["P", "4a", 0.4455, 0.31, 0.2252], ["O", "4a", 0.0451, 0.1255, 0.6933], ["O", "4a", 0.079, 0.3448, 0.4468], ["O", "4a", 0.1569, 0.0768, 0.2985], ["O", "4a", 0.2546, 0.4041, 0.7708], ["O", "4a", 0.2697, 0.3339, 0.0995], ["O", "4a", 0.2885, 0.073, 0.6358], ["O", "4a", 0.305, 0.4453, 0.5376], ["O", "4a", 0.3518, 0.2837, 0.6595], ["O", "4a", 0.3727, 0.0374, -0.0003], ["O", "4a", 0.44, 0.127, 0.5103], ["O", "4a", 0.4686, 0.2116, 0.1837], ["O", "4a", 0.501, 0.3197, 0.4239]], "relaxed_in": "r²SCAN", "starting_structure": "a calculated one from the Materials Project"}, "notes_on_the_results": {"notes": ["Band gap by G₀W₀: 6.02 eV, indirect, from the zone-boundary point k = (1, 0, −0.5) to a point near k = (0.08, 0.5, 0.17). The least direct gap is 6.07 eV, at a point near k = (0.92, 0, −0.53). Other k-points, in another valley or along a flat band, lie so near an edge in energy that whether the gap is direct is too close to tell. Taken at face value, the conduction band is 0.01 eV higher at a point near k = (0.12, 1, −0.41) than at a point near k = (0.08, 0.5, 0.17). Here k is in the reciprocal axes of the conventional cell.", "On r²SCAN's bands, all moved by one shift, the equation binds the lowest singlet exciton by 0.67 eV below the least direct gap, with an electronic permittivity of 3.41 in the random-phase approximation, after numerical corrections to the 0.65 and 0.63 eV that meshes of 16 and 27 k-points give. On G₀W₀'s own levels, by a run on a coarse mesh, that becomes 0.64 eV.", "The lowest singlet is dark, with an oscillator strength of only about 0.004 per nm³. It sets the optical gap all the same, since it can still absorb a little, by itself or with a phonon. The first bright line lies about 55 meV above it.", "Optical gap: 5.38 eV, with a numerical error of about 0.10 eV. The binding energy is taken off the band gap, which lies a little under the least direct one.", "Spin–orbit coupling narrows r²SCAN's gap by 0.89 eV, which isn't included."], "on_the_method": {"uncertainty_of_the_calculation": {"optical gap": "0.1 eV"}}}, "run_times": {"this_calculation": ["G₀W₀@r²SCAN quasiparticle energies with their ground state, 3 runs (38 atoms): from 40 s (1 k-point, 2,895 bands, 165 eV screening cutoff) to 86 s (2×2×2 k-mesh, 1,427 bands, 100 eV screening cutoff) on 16 vCPUs, summing to 3.0 min.", "G₀W₀@r²SCAN quasiparticle energies with their ground state, 2 runs (38 atoms, 1 k-point): 17 s (1,427 bands, 100 eV screening cutoff) and 35 s (1,556 bands, 105 eV screening cutoff) on 4 vCPUs (AMD EPYC).", "G₀W₀@r²SCAN quasiparticle energies with their ground state (38 atoms, 1 k-point, 5,555 bands, 260 eV screening cutoff): 2.2 min on 60 vCPUs (AMD EPYC).", "r²SCAN single point with band energies, 5 runs (38 atoms): from 24 s (4×4×4 k-mesh, bands at 10 k-points) to 2.0 min (4×4×4 k-mesh, bands at 53 k-points) on 16 vCPUs (AMD EPYC), summing to 4.2 min.", "r²SCAN DFPT permittivity and Born charges with their ground state (38 atoms, 3×3×3 k-mesh): 9.1 min on 16 vCPUs (Intel Xeon).", "BSE@r²SCAN singlet and triplet excitons with their ground state and RPA screening, 4 runs (38 atoms, 34 valence and 12 conduction bands, 454 empty bands in the screening, 50 eV screening cutoff): from 67 s (2×2×2 k-mesh) to 14 min (3×3×3 k-mesh) on 16 vCPUs, summing to 25 min.", "BSE@r²SCAN singlet and triplet excitons with their ground state and RPA screening (38 atoms, 2×2×2 k-mesh, 67 valence and 42 conduction bands, 1,481 empty bands in the screening, 110 eV screening cutoff): 4.8 min on 32 vCPUs (AMD EPYC).", "BSE@G₀W₀@r²SCAN singlet exciton with its quasiparticle energies and ground state (38 atoms, 16 k-points, 34 valence and 12 conduction bands, 1,283 empty bands in the screening, 100 eV screening cutoff): 50 min on 16 vCPUs (AMD EPYC).", "r²SCAN+SOC single point with band energies (38 atoms, 3×3×3 k-mesh, with a search for the band edges over many further k-points): 2.8 min on 16 vCPUs (AMD EPYC).", "Together these used 30 vCPU-hours."]}}